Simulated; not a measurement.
{"formula": "LiNb5O8", "space_group": "P2_1/c", "property": "Bader charges", "method": {"name": "r²SCAN, with Bader's analysis of the density", "program": "our DFT code", "known_error": "In our tests on over 100 crystals, our DFT code's and VASP's mean charges of an element differed by 0.01 e in the median, and by about 0.3 e at most, in perchlorates, where our DFT code's match a calculation with all the electrons."}, "notes": ["Sites are numbered by element in the order of the structure's list, and are given only where an element's atoms differ by 0.05 e or more.", "A Bader charge is not an oxidation state: in a salt it's usually smaller, and in an alloy it also counts how the atoms share the space.", "Our own script averages the atoms' charges, and gives any maximum of the density on a bond between two like atoms of a non-metal or metalloid to those atoms."], "caution": "The crystal's structure or ground state is in some doubt; see the notes after the results.", "values": {"mean_charges_e": {"Li": 0.91, "Nb": 1.85, "O": -1.27}, "charges_of_unlike_sites_e": {"Nb1": 1.9, "Nb2": 1.67, "Nb3": 1.97, "Nb4": 1.94, "Nb5": 1.79, "O1": -1.3, "O2": -1.32, "O3": -1.33, "O4": -1.24, "O5": -1.26, "O6": -1.24, "O7": -1.25, "O8": -1.25}, "mean_basin_volumes_Å3": {"Li": 3.6, "Nb": 12.2, "O": 14.3}}, "structure": {"cell": {"a": 8.133, "b": 9.724, "c": 10.068, "beta": 109.6}, "sites": [["Li", "4e", 0.1116, 0.074, 0.4754], ["Nb", "4e", 0.1032, 0.1199, 0.8086], ["Nb", "4e", 0.1218, 0.631, 0.4815], ["Nb", "4e", 0.2914, 0.6207, 0.2923], ["Nb", "4e", 0.294, 0.1091, 0.1043], ["Nb", "4e", 0.4935, 0.1474, 0.8979], ["O", "4e", 0.0919, 0.5004, 0.6445], ["O", "4e", 0.1019, 0.2349, 0.9816], ["O", "4e", 0.1089, 0.5013, 0.1503], ["O", "4e", 0.1042, 0.7499, 0.8144], ["O", "4e", 0.2829, 0.2432, 0.2705], ["O", "4e", 0.2965, 0.7507, 0.1276], ["O", "4e", 0.4897, 0.2267, 0.0786], ["O", "4e", 0.4931, 0.5043, 0.2641]], "relaxed_in": "r²SCAN", "starting_structure": "a calculated one from the Materials Project"}, "ground_state": {"method": "r²SCAN", "program": "our DFT code", "energy_above_hull_meV_per_atom": 124, "magnetic_order": "none"}, "notes_on_the_results": {"notes": ["The basins leave out 5% of the cell, where the density is under 0.001 electrons per bohr³.", "The remaining notes are on the crystal's structure and ground state.", "In r²SCAN, a gap as narrow as this crystal's is often half the real one, or less."]}, "run_times": {"this_property": ["Our DFT code, r²SCAN single point with Bader charges (56 atoms, 120 k-points): 91 s on 16 vCPUs (AMD EPYC)."]}}